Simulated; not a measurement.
{"conductor": "TaN (rock salt)", "space_group": "Fm-3m (225)", "shape": "a free-standing (100) film", "atoms_in_the_bare_cut's_repeat": "Ta8N8", "nominal_thickness_nm_at_r²SCAN's_lattice": 1.76, "series": ["The (100) films of TaN (rock salt)", "Conductors' bare films of about 1.8 nm in thickness"], "about": "The ballistic conductance counts the channels that are open along the current, with the atoms at rest. It's the most that this perfect periodic structure could pass, with ideal contacts, and isn't a resistivity: a real line conducts far less once it's longer than a mean free path, and roughness can scatter its surface's states most.", "method": "Plane-wave PAW DFT in VASP, in r²SCAN, PBEsol, RPBE and PBEsol+SOC, at 450 eV, with the datasets N and Ta_pv, about 15 Å of vacuum and no dipole correction. The structure is r²SCAN's, and in PBEsol and RPBE it's scaled evenly to that method's own bulk volume, without being relaxed again. PBEsol+SOC adds spin–orbit coupling to PBEsol's converged potential, without further self-consistency. The self-consistent run, which gives the work function, has a Gaussian smearing of 0.06 eV, and k-points that span 60 Å or more. In its fixed potential we took the bands and their slopes at 450 k-points in r²SCAN. Our own script then continued each level linearly across its cell of that mesh, found the chemical potential at 300 K, and averaged the number of open channels over the electrons' energies. The bulk's values are calculated likewise, along the same direction. The nominal thickness is that of a layer that holds the conductor's atoms at the bulk's mean volume for an atom. The excess energy is at 0 K, over as much of the bulk crystal as its atoms make. 1 fΩ m² is 10⁻¹⁵ Ω m², and one quantum is 77.5 µS.", "structure_found_by": "It's a flat cut through the crystal. It keeps r²SCAN's bulk lattice along its plane, in the shortest repeat. PBEsol relaxed all its atoms, both as cut and from a shaken start with no symmetry. The shaken one ended 0.047 eV lower, and r²SCAN then relaxed that. Longer repeats and other packings weren't searched, so it needn't be the lowest form, and a real film might reconstruct or break up. r²SCAN's relaxation has 0.1 eV of smearing, and k-points that span 40 Å or more. With those it also tried a start with parallel moments and one with mixed signs. No moment of 0.1 μB stayed that lowers the cell by 3 meV, so the final runs start with no spin.", "tests": "Our sums gave free electrons' exact conductance within 1% in one, two and three dimensions, but they can miscount at a node or a small gap, usually upwards, unless the mesh there is very fine. Several metals' bulk conductances are within about 1% of those that a second code, our DFT code, gave by another method, and CoSi's and CuAl2's within 3%. A finer mesh moved most tested bulks' by at most about 1%. In seven films, of Cu, Ru, Mo, NiAl, MoP, CoSi and NbAs, a cutoff of 600 eV, 5 Å more vacuum, denser k-points or a finer mesh for the bands moved r²SCAN's conductance by at most 1.1%, its excess energy by 0.4% and its work function by 0.03 eV (0.7%). ", "lab_check": "The conductance hasn't been checked against measurements. The work functions missed our check, on 24 clean faces of ten elements, in films of 1.5 nm or more, against Derry, Kern and Worth's recommended values (as arXiv:1902.07811 quotes them). On average r²SCAN's were 0.28 eV (5.9%) off, PBEsol's 0.20 eV (4.2%) and RPBE's 0.41 eV (8.7%), mostly too low, where our mark was 5%. Their changes between faces were 38 to 43% off, against a mark of 35%, though about 89% had the right sign.", "doubts": ["Some of these results are doubtful; see the notes after them."], "results": {"r²SCAN": {"ballistic_conductance_along": {"[011]": {"in_quanta_of_2e2_over_h_per_nm_of_width": 26.8, "per_area_of_the_cross_section_per_fOhm_m2": 1.18, "the_bulk's_per_fOhm_m2": 1.65, "over_the_bulk's": 0.717, "quanta_with_the_chemical_potential_shifted_by_eV": {"-0.2": 26.9, "-0.1": 26.9, "+0.1": 27.1, "+0.2": 27.1}, "conductivity_over_the_bulk's_if_all_states_had_one_lifetime": 0.571}, "[001]": {"in_quanta_of_2e2_over_h_per_nm_of_width": 22.4, "per_area_of_the_cross_section_per_fOhm_m2": 0.985, "the_bulk's_per_fOhm_m2": 1.49, "over_the_bulk's": 0.663, "quanta_with_the_chemical_potential_shifted_by_eV": {"-0.2": 21.4, "-0.1": 22.1, "+0.1": 22.4, "+0.2": 21.9}, "conductivity_over_the_bulk's_if_all_states_had_one_lifetime": 0.52}}, "density_of_states_at_the_chemical_potential_per_eV_and_atom_of_the_conductor": 0.36, "the_bulk's_density_of_states": 0.388, "work_function_eV": 3.04, "excess_energy_eV_per_atom": 0.014, "excess_energy_per_nominal_surface_J_m2": 0.19}, "PBEsol": {"lengths_scaled_by": 0.9947, "ballistic_conductance_along": {"[011]": {"in_quanta_of_2e2_over_h_per_nm_of_width": 27.7, "per_area_of_the_cross_section_per_fOhm_m2": 1.23, "the_bulk's_per_fOhm_m2": 1.67, "over_the_bulk's": 0.736, "quanta_with_the_chemical_potential_shifted_by_eV": {"-0.2": 27.3, "-0.1": 27.3, "+0.1": 27.6, "+0.2": 27.5}, "conductivity_over_the_bulk's_if_all_states_had_one_lifetime": 0.576}, "[001]": {"in_quanta_of_2e2_over_h_per_nm_of_width": 23.3, "per_area_of_the_cross_section_per_fOhm_m2": 1.03, "the_bulk's_per_fOhm_m2": 1.5, "over_the_bulk's": 0.688, "quanta_with_the_chemical_potential_shifted_by_eV": {"-0.2": 22.0, "-0.1": 22.3, "+0.1": 23.1, "+0.2": 22.7}, "conductivity_over_the_bulk's_if_all_states_had_one_lifetime": 0.529}}, "density_of_states_at_the_chemical_potential_per_eV_and_atom_of_the_conductor": 0.392, "the_bulk's_density_of_states": 0.391, "work_function_eV": 3.24, "excess_energy_eV_per_atom": 0.066, "excess_energy_per_nominal_surface_J_m2": 0.88}, "RPBE": {"lengths_scaled_by": 1.0086, "ballistic_conductance_along": {"[011]": {"in_quanta_of_2e2_over_h_per_nm_of_width": 27.0, "per_area_of_the_cross_section_per_fOhm_m2": 1.18, "the_bulk's_per_fOhm_m2": 1.62, "over_the_bulk's": 0.73, "quanta_with_the_chemical_potential_shifted_by_eV": {"-0.2": 26.8, "-0.1": 26.9, "+0.1": 27.0, "+0.2": 27.0}, "conductivity_over_the_bulk's_if_all_states_had_one_lifetime": 0.577}, "[001]": {"in_quanta_of_2e2_over_h_per_nm_of_width": 22.7, "per_area_of_the_cross_section_per_fOhm_m2": 0.991, "the_bulk's_per_fOhm_m2": 1.45, "over_the_bulk's": 0.682, "quanta_with_the_chemical_potential_shifted_by_eV": {"-0.2": 21.5, "-0.1": 22.0, "+0.1": 22.4, "+0.2": 22.1}, "conductivity_over_the_bulk's_if_all_states_had_one_lifetime": 0.527}}, "density_of_states_at_the_chemical_potential_per_eV_and_atom_of_the_conductor": 0.409, "the_bulk's_density_of_states": 0.413, "work_function_eV": 2.99, "excess_energy_eV_per_atom": 0.017, "excess_energy_per_nominal_surface_J_m2": 0.23}, "PBEsol+SOC": {"lengths_scaled_by": 0.9947, "ballistic_conductance_along": {"[011]": {"in_quanta_of_2e2_over_h_per_nm_of_width": 26.5, "per_area_of_the_cross_section_per_fOhm_m2": 1.17, "the_bulk's_per_fOhm_m2": 1.58, "over_the_bulk's": 0.745, "quanta_with_the_chemical_potential_shifted_by_eV": {"-0.2": 26.9, "-0.1": 26.6, "+0.1": 27.1, "+0.2": 27.0}, "conductivity_over_the_bulk's_if_all_states_had_one_lifetime": 0.609}, "[001]": {"in_quanta_of_2e2_over_h_per_nm_of_width": 22.6, "per_area_of_the_cross_section_per_fOhm_m2": 1.0, "the_bulk's_per_fOhm_m2": 1.41, "over_the_bulk's": 0.71, "quanta_with_the_chemical_potential_shifted_by_eV": {"-0.2": 22.0, "-0.1": 22.2, "+0.1": 22.8, "+0.2": 22.3}, "conductivity_over_the_bulk's_if_all_states_had_one_lifetime": 0.561}}, "density_of_states_at_the_chemical_potential_per_eV_and_atom_of_the_conductor": 0.369, "the_bulk's_density_of_states": 0.39}}, "agreement_on_the_conductance_per_area": {"[011]": {"range_across_methods_as_percent_of_their_mean": 4, "it_is": "below the bulk's in every method"}, "[001]": {"range_across_methods_as_percent_of_their_mean": 5, "it_is": "below the bulk's in every method"}}, "inside_the_film": {"about": "In r²SCAN. The shares of the conductance along [011] weigh each state by its projections on the atoms' spheres, which favour d orbitals.", "layers": 8, "spacings_of_the_top_layers_in_the_bulk_and_here_A": [[2.2, 2.247], [2.2, 2.258], [2.2, 2.268]], "percent_of_the_conductance_by_layer_from_the_top": [["TaN", 13.5], ["TaN", 14.1], ["TaN", 11.9], ["TaN", 10.5], ["TaN", 10.5], ["TaN", 11.9], ["TaN", 14.1], ["TaN", 13.6]]}, "structure_in_r²SCAN": {"repeat_A": [[3.111, 0.0, 0.0], [0.0, 3.111, 0.0]], "currents'_directions": {"[011]": [1.0, 0.0, 0.0], "[001]": [0.707, 0.707, 0.0]}, "atoms_A": [["N", -0.145, -0.195, 7.111], ["Ta", 1.407, 1.354, 7.511], ["N", 1.448, 1.417, 9.676], ["Ta", -0.11, -0.14, 9.438], ["N", -0.147, -0.211, 11.648], ["Ta", 1.405, 1.334, 11.98], ["N", 1.57, 1.602, 14.237], ["Ta", 0.02, 0.062, 13.925], ["N", -0.026, -0.034, 16.148], ["Ta", 1.524, 1.507, 16.46], ["N", 1.694, 1.777, 18.738], ["Ta", 0.141, 0.231, 18.405], ["N", 0.098, 0.15, 20.709], ["Ta", 1.656, 1.706, 20.949], ["N", 1.692, 1.761, 23.277], ["Ta", 0.14, 0.211, 22.876]]}, "notes_on_the_results": {"doubts": ["In this crystal's thicker (100) films even the interior relaxes away from rock salt, by about 0.2 Å, to below the ideal crystal that is our reference. So on the whole the excess energy for each area keeps falling with thickness (in r²SCAN from 1.03 J/m² at 0.44 nm to −0.61 at 3.08 nm), and isn't a surface energy. Nor is the conductance over the bulk's only an effect of size."]}, "run_times": ["r²SCAN relaxation of a bulk crystal, in VASP, 2 runs (2 atoms): 19 to 34 s each on 16 vCPUs (AMD EPYC, Intel Xeon).", "r²SCAN bands of a bulk crystal, in VASP (2 atoms): 285 s on 16 vCPUs (Intel Xeon).", "PBEsol relaxation of a bulk crystal, in VASP, 2 runs (2 atoms): 20 to 42 s each on 16 vCPUs (AMD EPYC, Intel Xeon).", "PBEsol bands of a bulk crystal, in VASP (2 atoms): 101 s on 16 vCPUs (Intel Xeon).", "RPBE relaxation of a bulk crystal, in VASP, 2 runs (2 atoms): 15 to 23 s each on 16 vCPUs (AMD EPYC).", "RPBE bands of a bulk crystal, in VASP (2 atoms): 81 s on 16 vCPUs (AMD EPYC).", "PBEsol bands with spin–orbit coupling of a bulk crystal, in VASP (2 atoms): 402 s on 16 vCPUs (Intel Xeon).", "PBEsol relaxation of a film, in VASP, 2 runs (16 atoms): 347 to 1,828 s each on 16 vCPUs (AMD EPYC).", "r²SCAN relaxation of a film, in VASP (16 atoms): 9,127 s on 16 vCPUs (AMD EPYC).", "r²SCAN single point of a film, in VASP, 2 runs (16 atoms): 1,969 to 2,923 s each on 16 vCPUs (AMD EPYC).", "r²SCAN bands of a film, in VASP (16 atoms): 3,017 s on 16 vCPUs (AMD EPYC).", "r²SCAN single point of a bulk crystal, in VASP (2 atoms): 69 s on 16 vCPUs (AMD EPYC).", "PBEsol bands of a film, in VASP (16 atoms): 2,933 s on 16 vCPUs (AMD EPYC).", "PBEsol single point of a bulk crystal, in VASP (2 atoms): 17 s on 16 vCPUs (Intel Xeon).", "RPBE bands of a film, in VASP (16 atoms): 2,300 s on 16 vCPUs (AMD EPYC).", "RPBE single point of a bulk crystal, in VASP (2 atoms): 24 s on 16 vCPUs (Intel Xeon).", "PBEsol bands with spin–orbit coupling of a film, in VASP (16 atoms): 7,308 s on 16 vCPUs (AMD EPYC)."]}